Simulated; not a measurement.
{"formula": "TlCdVO4", "space_group": "P2_1/m", "property": "relaxed structure and formation energy", "method": {"name": "r²SCAN+rVV10", "program": "our DFT code", "known_error": "On layered crystals in our tests, it missed measured formation enthalpies by 0.08 eV per atom and volumes by 1.9% on average. Its competing phases and elements may have used any of our builds. Put on one zero, their energies agreed within 0.13 meV per atom in nine of ten, but about one magnetic run in fifty ended in another state."}, "notes": ["A learned potential took the relaxation's first steps, and DFT finished it. No distortion of lower symmetry was looked for, except any that an order of spins or orbitals brings, so the crystal may be unstable against one.", "The values with spin–orbit coupling rest on a further run, with no atom moved. All the others leave it out. In our tests on six compounds, our DFT code and VASP differed by 0.01 eV per atom on average in the coupling's effect on the formation energy.", "The hull is built from a list of measured and predicted phases of these elements, in the same method. Most of those were relaxed by a learned potential and then loosely by DFT, which in a few left the potential's cell as it was.", "In our tests the cohesive energies of 22 transition metals missed by 0.4 eV per atom on average, and a compound carries its elements' errors in proportion.", "Without spin–orbit coupling, which lowers free atoms of Tl, Pb, Bi and Po, the cohesive energy is too high.", "A label such as O1 counts that element's sites, in the structure's order.", "The formation energy is relative to hcp Tl, hcp Cd, bcc V and O₂ molecules.", "Our list of phases has no other structure of this formula, so none was compared.", "In our tests on thirteen oxides of pentavalent V, the gap in r²SCAN was from 13% narrower than the measured one to 30% wider, and more often wider."], "structure": {"cell": {"a": 5.814, "b": 5.771, "c": 7.215, "beta": 106.71}, "sites": [["Tl", "2e", 0.2248, 0.25, 0.4269], ["Cd", "2e", 0.3087, 0.25, 0.9397], ["V", "2e", 0.7733, 0.25, 0.8596], ["O", "2e", 0.9416, 0.25, 0.0905], ["O", "2e", 0.9579, 0.25, 0.7107], ["O", "4f", 0.4202, 0.5139, 0.1796]], "relaxed_in": "r²SCAN+rVV10", "before_relaxation": {"source": "a calculated one from the Alexandria database", "space_group": "P2_1/m", "cell": {"a": 6.112, "b": 6.065, "c": 7.288, "beta": 103.5}, "sites": [["Tl", "2e", 0.2248, 0.25, 0.4118], ["Cd", "2e", 0.3332, 0.25, 0.9381], ["V", "2e", 0.7991, 0.25, 0.8786], ["O", "2e", 0.9309, 0.25, 0.1094], ["O", "2e", 0.997, 0.25, 0.7388], ["O", "4f", 0.3874, 0.5187, 0.1661]]}}, "values": {"formation_energy_eV_per_atom": -1.855, "energy_above_hull_meV_per_atom": 80, "cohesive_energy_eV_per_atom": 4.71, "band_gap_eV": 3.07, "gap_is_direct": false, "least_direct_gap_eV": 3.39, "density_g_per_cm3": 6.18, "volume_Å3_per_atom": 16.56, "magnetic_order": "none", "formation_energy_with_spin_orbit_eV_per_atom": -1.828, "band_gap_with_spin_orbit_eV": 3.05, "least_direct_gap_with_spin_orbit_eV": 3.36, "dimensions_of_bonding": 2, "is_polar": false, "nearest_neighbours_Å": {"V–O": 1.67, "Cd–O": 2.23, "Tl–O": 2.51}, "neighbours": {"Tl": "4 O (1 at 2.51, 2 at 2.82 and 1 at 2.90 Å) [TlO₄, with angles of 65, 70, 110 and 147°; 2 more O at 3.14 Å]", "Cd": "6 O at 2.23 to 2.66 Å", "V": "4 O (1 at 1.67, 1 at 1.72 and 2 at 1.74 Å) [VO₄ tetrahedron, angles 103 to 113°]", "O1": "1 V at 1.67 Å, 1 Tl at 2.51 Å and 1 Cd at 2.66 Å", "O2": "1 V at 1.72 Å, 1 Cd at 2.23 Å (V–O–Cd 98°) and 1 Tl at 2.90 Å", "O3": "1 V at 1.74 Å, 2 Cd at 2.26 and 2.42 Å and 1 Tl at 2.82 Å"}, "shortest_distances_of_other_pairs_Å": {"Cd–V": 2.92, "Tl–V": 3.55, "Tl–Cd": 3.59, "Cd–Cd": 3.59}, "lowest_mixture_of_other_formulas": [{"formula": "TlCd4V3O12", "space_group": "Cc", "share_of_atoms": 0.571, "formation_energy_eV_per_atom": -2.03, "structure_is_from": "the Materials Project"}, {"formula": "Tl4V2O7", "space_group": "P-3m1", "share_of_atoms": 0.371, "formation_energy_eV_per_atom": -1.884, "structure_is_from": "the Materials Project"}, {"formula": "CdO", "space_group": "Fm-3m", "share_of_atoms": 0.057, "formation_energy_eV_per_atom": -1.313, "structure_is_from": "the Materials Project"}], "energy_above_that_mixture_meV_per_atom": 80}, "notes_on_the_results": {"notes": ["Through its 4 O, Tl shares a face with 1 Cd, and corners with 3 Cd and 4 V. Through its 6 O, Cd shares a face with 1 Tl, edges with 2 Cd and 2 V, and corners with 3 Tl and 2 V. Through its 4 O, V shares edges with 2 Cd, and corners with 4 Tl and 2 Cd.", "The strongest bonds, judged by their lengths, form layers, and the shortest contact between those is Tl–O at 2.90 Å.", "No moments survive from a start with parallel spins.", "The band gap is indirect, from a point near k = (0.5, 0.25, −0.5) to a point near k = (0.09, 0, 0.29). The least direct gap lies at a point near k = (0.29, 0.03, −0.57). Here k is in the reciprocal axes of the conventional cell."]}, "run_times": {"relaxation_and_ground_state": ["The learned potential PET-OMat, first guess at the structure, which DFT may not use (14 atoms): 10 s on 4 vCPUs (AMD EPYC).", "Our DFT code, r²SCAN+rVV10 single point, 2 runs (14 atoms): 7 s (24 k-points) and 17 s (40 k-points, spin-polarised) on 4 vCPUs (Intel Xeon).", "Our DFT code, r²SCAN+rVV10 relaxation, 3 runs (14 atoms): from 6 s (40 k-points, 2 steps) to 17 s (40 k-points, 10 steps) on 16 vCPUs (Intel Xeon), summing to 37 s.", "Our DFT code, r²SCAN+rVV10 single point with band energies, 2 runs (14 atoms, 40 k-points): 11 s (bands at 59 k-points) and 15 s (bands at 115 k-points) on 16 vCPUs (Intel Xeon).", "Our DFT code, r²SCAN+rVV10 single point with band energies (14 atoms, 40 k-points, bands at 27 k-points): 20 s on 4 vCPUs (Intel Xeon).", "Our DFT code, r²SCAN+rVV10+SOC single point with band energies (14 atoms, 24 k-points, bands at 15 k-points): 9 s on 16 vCPUs (Intel Xeon).", "Together these used 23 vCPU-minutes."]}}